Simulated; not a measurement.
{"formula": "Cs3Sb2Br9", "space_group": "P-3m1", "property": "relaxed structure and ground state", "method": {"name": "r²SCAN", "program": "VASP 6.6.1", "in_general": "The crystal is relaxed with density functional theory in VASP, a plane-wave PAW code, using r²SCAN, a meta-GGA functional, with spin. DFT starts from a learned potential's guess (PET-MAD or PET-OMat) where that lies near the starting structure, and from the starting structure too where the guess goes far. A few collinear magnetic orders are tried wherever a moment survives, and the relaxation keeps the starting symmetry unless such an order lowers it. All this is at 0 K, for perfectly ordered crystals, without zero-point energy, spin–orbit coupling, a Hubbard U or long-range dispersion forces. VASP gives the energies, forces and stresses, and our own optimiser moves the atoms and the cell, with the stress corrected for the finite cutoff."}, "values": {"volume_Å3_per_atom": 38.53, "density_g_per_cm3": 4.19, "formation_energy_eV_per_atom": -1.353, "cohesive_energy_eV_per_atom": 2.71, "band_gap_eV": 2.14, "least_direct_gap_eV": 2.14, "magnetic_order": "none"}, "structure": {"cell": {"a": 7.976, "c": 9.791}, "sites": [["Cs", "1a", 0, 0, 0], ["Cs", "2d", "1/3", "2/3", 0.3298], ["Sb", "2d", "1/3", "2/3", 0.8117], ["Br", "3e", 0.5, 0, 0], ["Br", "6i", 0.1712, 0.8288, 0.6632]], "relaxed_in": "r²SCAN", "starting_structure": "a measured one from the Crystallography Open Database", "before_relaxation": {"space_group": "P-3m1", "cell": {"a": 7.93, "c": 9.716}, "sites": [["Cs", "1a", 0, 0, 0], ["Cs", "2d", "1/3", "2/3", 0.315], ["Sb", "2d", "1/3", "2/3", 0.82], ["Br", "3e", 0.5, 0, 0], ["Br", "6i", 0.163, 0.837, 0.655]]}}, "measured": ["Measured at an unlisted temperature: a = 7.930 Å and c = 9.716 Å (Izvestiya Akademii Nauk SSSR, Neorganicheskie Materialy 29, 410, 1993; COD 1537138). The relaxed volume is 1.9% larger. In the measured cell, the relaxed fractional coordinates put every atom within 0.15 Å of its measured place."], "notes_on_the_results": {"notes": ["Relaxed Cs₃Sb₂Br₉: space group P-3m1, 14 atoms in the primitive cell, 38.53 Å³ per atom, 4.19 g/cm³", "Neighbours: Cs1 has 12 Br (6 at 3.99 and 6 at 4.06 Å) [CsBr₁₂ cuboctahedron]. Cs2 has 12 Br (3 at 3.96, 3 at 3.97 and 6 at 3.99 Å) [CsBr₁₂ cuboctahedron]. Sb has 6 Br (3 at 2.67 and 3 at 2.95 Å). Br1 has 2 Sb at 2.95 Å (180° apart) and 4 Cs (2 at 3.97 and 2 at 3.99 Å). Br2 has 1 Sb at 2.67 Å and 4 Cs (1 at 3.96, 2 at 3.99 and 1 at 4.06 Å).", "DFT ends in this structure both from the starting structure and from a learned potential's guess.", "Formation energy: −1.353 eV per atom, from bcc Cs (space group Im-3m), rhombohedral Sb (space group R-3m) and solid Br₂ (space group Cmce).", "Magnetism: no moments survive from a start with parallel spins.", "Band gap (r²SCAN): 2.14 eV, direct, at Γ."]}, "run_times": {"this_calculation": ["VASP, r²SCAN single point, 2 runs (14 atoms, 18 k-points, spin-polarised, light settings): 11 min each on 4 vCPUs (AMD EPYC).", "The learned potential PET-OMat, finite-difference Hessian to precondition DFT's relaxation, 3 runs (14 atoms): 10 to 14 s each on 4 vCPUs (AMD EPYC), summing to 37 s.", "VASP, r²SCAN relaxation, 2 runs (14 atoms, 3 steps): 3.4 min (36 k-points) and 3.9 min (18 k-points) on 16 vCPUs (Intel Xeon).", "VASP, r²SCAN relaxation (14 atoms, 9 k-points, 5 steps): 16 min on 4 vCPUs (AMD EPYC).", "VASP, r²SCAN single point with band energies (14 atoms, 18 k-points, bands at 77 k-points): 7.2 min on 16 vCPUs (AMD EPYC).", "Together these used 6.4 vCPU-hours."]}}